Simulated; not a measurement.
{"formula": "Cs2KBi", "space_group": "P6_3/mmc", "property": "refractive index and optical absorption", "method": {"name": "r²SCAN with spin–orbit coupling, by independent particles, with the shift that would give HSE06's gap without the coupling, and without excitons, local fields or phonons", "program": "dft"}, "notes": ["Optical spectrum by independent particles, in the DFT code with r²SCAN and spin–orbit coupling, on the structure that r²SCAN+rVV10 relaxed, without excitons, local fields or phonons. Each transition is smeared by 0.1 eV, which limits how well an onset is placed.", "The remaining notes are on the crystal's structure and ground state.", "The ground state's two gaps alone don't show whether spin–orbit coupling has inverted the bands.", "Without spin–orbit coupling, the gap in r²SCAN+rVV10 of a compound of Pb, Bi or Po can be far wider than the real one, as it is in PbTe and Bi₂Te₃.", "With spin–orbit coupling a gap in r²SCAN+rVV10 is usually too narrow, unless the bands are inverted, so it needn't be nearer the real one than the gap without."], "caution": "Some of these results are doubtful; see the notes after them.", "values": {"refractive_index_at_589_nm": null, "onset_of_direct_absorption_at_1_per_μm_eV": null}, "structure": {"cell": {"a": 6.29, "c": 12.053}, "sites": [["Cs", "4f", "1/3", "2/3", 0.5843], ["K", "2b", 0, 0, 0.25], ["Bi", "2c", "1/3", "2/3", 0.25]], "relaxed_in": "r²SCAN+rVV10", "starting_structure": "a calculated one, made by putting other elements into a structure from the Materials Project or the Crystallography Open Database and relaxing it with the learned potential PET-OMat"}, "ground_state": {"method": "r²SCAN+rVV10", "program": "dft", "energy_above_hull_meV_per_atom": 11, "magnetic_order": "none"}, "notes_on_the_results": {"notes": ["Since the unshifted direct gap with the coupling is so narrow, none of the figures in these notes is given as a value.", "Every transition is moved up by 0.11 eV, which without the coupling would make the least direct gap 0.62 eV, as in HSE06. The coupling narrows r²SCAN's least direct gap by 0.40 eV, to 0.12 eV, which the shift makes 0.23 eV. The band gap is taken as 0.23 eV too, since the change in r²SCAN's would leave the one in HSE06 at 0.24 eV, above that direct gap.", "Averaged over polarisations, absorption reaches 1 per μm (10⁴ cm⁻¹) at 0.56 eV, which is 0.33 eV above the band gap of 0.23 eV, and 10 per μm at 1.33 eV. At 589 nm (2.10 eV) it is 12 per μm. Direct absorption that is under 1 per μm, but can still matter in a thick piece, begins at the least direct gap of 0.23 eV. The value at 589 nm is rough: near that height above the edge, a sum on this k-mesh without the coupling is up to 100% off the converged absorption. The absorption that is given below without the coupling is the converged one.", "Some polarisation reaches 1 per μm at 0.50 eV, and at 0.61 eV all of them do, a spread of 0.10 eV. By axis, it is first reached at 0.61 eV across c and 0.50 eV along c.", "Up to 7 eV, the mean ε₂, smoothed by 0.1 eV, has peaks of 9.2 at 1.5 eV and 8.9 at 3.0 eV.", "With the ions held, the mean permittivity is 8.43 in the static limit, for a long-wave index of 2.90 and a birefringence of 0.088. At 589 nm the mean refractive index is 1.57 (1.65 across c and 1.42 along c), with a birefringence of 0.230. That photon's energy lies above the direct gap, so the index there is the real part of a complex one, and can change fast with the wavelength. The mean index rises by 0.1350 from 656 to 486 nm, for an Abbe number of 4.4, which doesn't count, since the crystal absorbs at or near those wavelengths.", "Sunlight (AM1.5G) offers 69.0 mA/cm² above the band gap of 0.23 eV, of which a film 500 nm thick on a mirror, with no reflection at its front, absorbs 63.9. With only the radiative loss of a perfect absorber with that gap, the film's efficiency would be 2.0%.", "Without the coupling, by the same functional and shift, absorption would reach 1 per μm at 0.87 eV, which is 0.38 eV above its band gap of 0.49 eV; the spread between polarisations would be 0.18 eV; at 589 nm the absorption would be 14 per μm and the index 1.79; the film's efficiency would be 11.4%.", "With the coupling the unshifted direct gap is under 0.15 eV. In this sum one k-point at so narrow a gap stands for its whole cell of the mesh, or is missed, so the absorption near the edge and the permittivity can be out several times over."], "on_the_method": {"known_error": "Our tests don't cover a spectrum that fails its checks."}}, "run_times": {"this_property": ["r²SCAN single point, 2 runs (8 atoms): 6 s (108 k-points) and 7 s (32 k-points) on 4 vCPUs.", "r²SCAN single point with band energies, 2 runs (8 atoms, 75 k-points): 18 s (bands at 18 k-points) and 22 s (bands at 56 k-points) on 4 vCPUs (Intel Xeon).", "HSE06 single point with band energies (8 atoms, 75 k-points, bands at 5 k-points): 40 s on 16 vCPUs (Intel Xeon).", "r²SCAN+SOC single point with band energies (8 atoms, 75 k-points, with a search for the band edges over many further k-points): 11 s on 16 vCPUs (Intel Xeon).", "r²SCAN+SOC ground state and band symmetries (8 atoms, 32 k-points): 52 s on 16 vCPUs (Intel Xeon).", "r²SCAN+SOC single point with independent-particle optics (8 atoms, 75 k-points, 4,800-point k-mesh for the optics, 218 bands): 8.5 min on 16 vCPUs (Intel Xeon).", "r²SCAN single point with independent-particle optics (8 atoms, 75 k-points, 4,800-point k-mesh for the optics, 109 bands): 90 s on 16 vCPUs (Intel Xeon).", "r²SCAN single point with independent-particle optics (8 atoms, 108 k-points, 109 bands, k·p interpolation between the k-points): 45 s on 4 vCPUs (Intel Xeon).", "Together these used 3.2 vCPU-hours."]}}